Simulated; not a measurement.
{"formula": "CaNi2Si2", "space_group": "I4/mmm", "property": "core-level shift in X-ray photoemission", "of": {"line": "Si 2p", "reference": "silicon, in space group 227"}, "method": {"name": "r²SCAN without spin–orbit coupling, with a core electron lifted to the Fermi level on one atom in a supercell of 40 atoms, and the valence electrons relaxed (ΔSCF). Our own script subtracts the reference crystal's result", "program": "VASP 6.6.1, with our DFT code and pydefect 0.10.1 for a charged supercell's images", "known_error": "In our tests on 43 lines of metals it missed the measured shifts by 0.3 eV on average, and Pd's and Pt's in intermetallics were about 0.6 too high."}, "notes": ["The reference is counted from its valence band's top, so the shift is higher than it would be from its Fermi level, by up to its gap. The reference's hole is corrected for its periodic images, and that is subtracted with it.", "A positive shift is a higher binding energy than the reference's. The initial-state part is from the level's depth in the ground state, and the screening part is positive where the hole is screened less well than in the reference. Satellites, vibrations and surfaces are left out.", "The level's depth is from the crystal's own cell, and the screening part from two runs of the supercell with the same settings, with the hole and without. There the hole's atom is a species of its own, and the others may have softer PAW files.", "The reference was calculated at its measured structure."], "values": {"binding_energy_from_the_fermi_level_eV": 98.39, "binding_energy_shift_eV": -0.4, "initial_state_part_eV": 0.0, "screening_part_eV": -0.4, "counted_from": "the Fermi level", "reference_counted_from": "the valence band's top"}, "structure": {"cell": {"a": 3.96, "c": 9.65}, "sites": [["Ca", "2a", 0, 0, 0], ["Ni", "4d", 0, 0.5, 0.25], ["Si", "4e", 0, 0, 0.369]], "relaxed_in": "r²SCAN", "starting_structure": "a calculated one from the Materials Project"}, "ground_state": {"method": "r²SCAN", "program": "our DFT code", "energy_above_hull_meV_per_atom": 0, "magnetic_order": "none"}, "run_times": {"this_property": ["Our DFT code, r²SCAN DFPT permittivity and Born charges with their ground state (2 atoms, 9×9×9 k-mesh, 9×9×9 k-mesh for the density and further k-points of its own for the field's response): 3 s on 4 vCPUs (AMD EPYC).", "pydefect, image-charge correction: 2 s on 4 vCPUs (AMD EPYC).", "Its runs, timed or not, include those on its reference."]}}